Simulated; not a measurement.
{"formula": "Mg2RuGe", "space_group": "P6_3/mmc", "property": "Mössbauer parameters", "of": {"nucleus": "99Ru"}, "method": {"name": "r²SCAN", "program": "dft", "known_error": "In our tests its isomer shifts missed 11 measured ones by 0.06 mm/s on average, of a range of 1.9."}, "notes": ["The parameters are for atoms at rest. Velocities are for the γ ray of 89.4 keV. The coupling is eQVzz, for the excited level's tabulated quadrupole moment Q of +231 mb (Stone, IAEA, INDC(NDS)-0833, 2021).", "The isomer shift is against Ru metal, from the density at the nucleus by a straight line that is fitted to the measured shifts of 11 sites. Four of those are complex ions, which we calculated in salts of our own choice. We haven't compared this nucleus's calculated couplings with measured ones."], "caution": "Some of these results are doubtful; see the notes after them.", "values": {"sites": {"Ru": {"isomer_shift_mm_per_s": -0.28, "quadrupole_coupling_mm_per_s": -0.31, "Vzz_1e21_V_per_m2": -3.94, "asymmetry": 0, "Vzz_axis": "along c"}}}, "structure": {"cell": {"a": 4.255, "c": 8.897}, "sites": [["Mg", "4f", "1/3", "2/3", 0.5822], ["Ru", "2c", "1/3", "2/3", 0.25], ["Ge", "2b", 0, 0, 0.25]], "relaxed_in": "r²SCAN", "starting_structure": "a calculated one from the Alexandria database"}, "ground_state": {"method": "r²SCAN", "program": "dft", "energy_above_hull_meV_per_atom": 46, "magnetic_order": "none"}, "notes_on_the_results": {"notes": ["At Ru, a coarser mesh of k-points changes the quadrupole coupling by 0.02 mm/s.", "By Löwdin's projections, Ru's d orbitals hold 7.92 electrons, and dxy + dx²−y² − (dxz + dyz)/2 − dz² is −0.24, with z along the axis of Vzz. These counts move charge from anions to cations, so they compare only between sites with like neighbours, and to about 0.03 electron. A positive imbalance makes Vzz more positive, but uneven p orbitals, which aren't counted, often outweigh it."]}, "run_times": {"this_property": ["r²SCAN single point with electric field gradients (8 atoms, 3,249 k-points): 8 s on 16 vCPUs (AMD EPYC).", "r²SCAN single point with electric field gradients (8 atoms, 1,575 k-points): 16 s on 4 vCPUs (AMD EPYC).", "r²SCAN single point (8 atoms, 864 k-points): 17 s on 4 vCPUs (AMD EPYC).", "Together these used 4.3 vCPU-minutes."]}}